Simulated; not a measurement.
{"formula": "C4H7N7O4", "space_group": "P-1", "property": "effective masses", "method": {"name": "r²SCAN+rVV10 without spin–orbit coupling or phonons, as the bare bands' conductivity masses, averaged over each edge's carriers at 300 K", "program": "The DFT code and BoltzTraP2 26.3.1"}, "notes": ["A carrier's mass is the harmonic mean over directions.", "The distance to the next band is the least at one k-point, among the states within 0.1 eV of the edge.", "A density-of-states mass gives the effective density of states at 300 K, and can lie under the conductivity mass where a band isn't parabolic.", "Coordinates of k are in the reciprocal axes of the conventional cell."], "caution": "Some of these results are doubtful; see the notes after them.", "values": {"electron_mass_mₑ": 7.5, "electron_masses_by_direction_mₑ": {"at 11° from b": 5.2, "at 6° from the normal to the bc plane": 6.0, "at 7° from c": 24}, "electron_density_of_states_mass_mₑ": 8.0, "effective_density_of_conduction_states_at_300_K_per_cm3": 5.7e+20, "conduction_bottom_at": "near k = (0.39, 0.48, 0.2)", "distance_to_the_next_conduction_band_eV": 0.01, "hole_mass_mₑ": 8.5, "hole_masses_by_direction_mₑ": {"at 15° from a": 4.3, "at 23° from [1−10]": 11, "at 4° from the normal to the ab plane": 31}, "hole_density_of_states_mass_mₑ": 7.2, "effective_density_of_valence_states_at_300_K_per_cm3": 4.8e+20, "valence_top_at": "zone-boundary point k = (0, 0, 0.5)", "distance_to_the_next_valence_band_eV": 0.0}, "structure": {"cell": {"a": 6.196, "b": 6.568, "c": 10.516, "alpha": 73.35, "beta": 87.86, "gamma": 78.72}, "sites": [["C", "2i", 0.081, 0.3998, 0.1616], ["C", "2i", 0.2137, 0.7579, 0.4986], ["C", "2i", 0.323, 0.8591, 0.2559], ["C", "2i", 0.3891, 0.2343, 0.1246], ["H", "2i", 0.0588, 0.7667, 0.4503], ["H", "2i", 0.1958, 0.8832, 0.5495], ["H", "2i", 0.1784, 0.7957, 0.2433], ["H", "2i", 0.2622, 0.6017, 0.5721], ["H", "2i", 0.3185, 0.9671, 0.8819], ["H", "2i", 0.3428, 0.6985, 0.9794], ["H", "2i", 0.4582, 0.7962, 0.2004], ["O", "2i", 0.0755, 0.2417, 0.8992], ["O", "2i", 0.2782, 0.4743, 0.7996], ["O", "2i", 0.2866, 0.1486, 0.6557], ["O", "2i", 0.3783, 0.2482, 0.4476], ["N", "2i", 0.068, 0.1995, 0.2261], ["N", "2i", 0.1038, 0.4279, 0.8451], ["N", "2i", 0.2691, 0.4348, 0.0988], ["N", "2i", 0.2681, 0.0924, 0.2028], ["N", "2i", 0.378, 0.7878, 0.3959], ["N", "2i", 0.4154, 0.8221, 0.9251], ["N", "2i", 0.4189, 0.2016, 0.5673]], "relaxed_in": "r²SCAN+rVV10", "starting_structure": "a measured one from the Crystallography Open Database"}, "ground_state": {"method": "r²SCAN+rVV10", "program": "dft", "energy_above_hull_meV_per_atom": 484, "magnetic_order": "none"}, "notes_on_the_results": {"notes": ["HSE06 puts the conduction bottom at zone-boundary point k = (0.5, 0.5, 0.5), so the electrons' masses may differ from these.", "The remaining notes are on the crystal's structure and ground state.", "Its volume ends 6% smaller than in the measured structure from which it began. The calculation leaves out thermal and zero-point expansion.", "In our tests on crystals of molecules, so narrow a gap in r²SCAN+rVV10 was typically 25 to 40% narrower than HSE06's, which may itself be too narrow."], "on_the_method": {"known_error": "We have no test on crystals of molecules or on bands as narrow as its electrons' and holes', whose masses depend strongly on the functional, and whose real carriers often hop as small polarons."}}, "run_times": {"this_property": ["r²SCAN+rVV10 single point with band energies, 5 runs (44 atoms, 32 k-points): from 7 s (bands at 1 k-point) to 39 s (bands at 320 k-points) on 16 vCPUs (AMD EPYC), summing to 1.9 min.", "BoltzTraP2, band interpolation and Boltzmann transport (44 atoms, 4 bands, 342 irreducible k-points): 4 s on 4 vCPUs (AMD EPYC).", "Together these used 31 vCPU-minutes."]}}